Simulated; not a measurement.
{"formula": "PdAuF6", "space_group": "P-1", "property": "effective masses", "method": {"name": "r²SCAN without spin–orbit coupling or phonons, as the bare bands' conductivity masses, averaged over each edge's carriers at 300 K", "program": "The DFT code and BoltzTraP2 26.3.1", "known_error": "We have no test on magnets or on bands as narrow as its electrons', whose masses depend strongly on the functional, and whose real carriers often hop as small polarons."}, "notes": ["A carrier's mass is the harmonic mean over directions.", "The distance to the next band is the least at one k-point, among the states within 0.1 eV of the edge.", "Spin–orbit coupling on its heavy atoms can change the masses markedly.", "The moments are held in their order, which a real crystal may have lost at 300 K. Another order, even of nearly the same energy, can halve or double a heavy mass.", "Values are capped at 50 mₑ. A heavier mass is only rough, and the interpolation's noise can make it far too light.", "The remaining notes are on the crystal's structure and ground state.", "With spin–orbit coupling a gap in r²SCAN is usually too narrow, so it needn't be nearer the real one than the gap without.", "r²SCAN can choose the wrong magnetic order, or give one to a crystal that really has none."], "caution": "Some of these results are doubtful; see the notes after them.", "structure": {"cell": {"a": 5.225, "b": 4.92, "c": 5.384, "alpha": 70.69, "beta": 69.62, "gamma": 59.08}, "sites": [["Pd", "1a", 0, 0, 0], ["Au", "1h", 0.5, 0.5, 0.5], ["F", "2i", 0.072, 0.7392, 0.7569], ["F", "2i", 0.2457, 0.61, 0.2237], ["F", "2i", 0.3549, 0.0493, 0.7775]], "relaxed_in": "r²SCAN", "starting_structure": "a calculated one from the Alexandria database"}, "values": {"electron_mass_mₑ": 3.8, "electron_masses_by_direction_mₑ": {"at 5° from [1−11]": 1.7, "along [1−1−1]": 4.7, "at 14° from [11−1]": "over 50"}, "electron_mass_within_layers_mₑ": 2.5, "electron_density_of_states_mass_mₑ": 6.3, "effective_density_of_conduction_states_at_300_K_per_cm3": 4e+20, "distance_to_the_next_conduction_band_of_its_spin_eV": 0.85, "hole_mass_mₑ": 1.9, "hole_masses_by_direction_mₑ": {"at 15° from [1−11]": 0.7, "at 11° from [1−1−1]": 6.3, "at 13° from [11−1]": "over 50"}, "hole_mass_within_layers_mₑ": 1.2, "hole_density_of_states_mass_mₑ": 4.7, "effective_density_of_valence_states_at_300_K_per_cm3": 2.5e+20, "distance_to_the_next_valence_band_of_its_spin_eV": 0.2}, "ground_state": {"method": "r²SCAN", "program": "dft", "energy_above_hull_meV_per_atom": 53, "magnetic_order": "antiferromagnetic"}, "notes_on_the_results": {"notes": ["Electrons: 1.74 mₑ at 5° from [1−11], 4.68 along [1−1−1] and 1000 at 14° from [11−1], with a harmonic mean of 3.80. Within the layers the mass runs from 1.74 mₑ at 5° from [1−11] to 4.68 along [1−1−1], with a harmonic mean of 2.54. Their density-of-states mass, with all bands and valleys, is 6.32 mₑ. At the edge's own wavevector, the next band of its spin lies 1.21 eV higher. Among the states within 0.1 eV of the edge, that vertical distance falls to about 0.85 eV.", "Holes: 0.70 mₑ at 15° from [1−11], 6.28 at 11° from [1−1−1] and 110 at 13° from [11−1], with a harmonic mean of 1.87. Within the layers the mass runs from 0.70 mₑ at 15° from [1−11] to 6.28 at 11° from [1−1−1], with a harmonic mean of 1.25. Their density-of-states mass, with all bands and valleys, is 4.68 mₑ. At the edge's own wavevector, the next band of its spin lies 0.39 eV lower. Among the states within 0.1 eV of the edge, that vertical distance falls to about 0.20 eV.", "The gap of these bands, 0.56 eV, is well under HSE06's, 1.72, so their edges may be other states than the real ones, or have other shapes.", "The magnetic cell is twice as large as the crystal's primitive cell. That folds the bands, so the next band can be the same one, brought from another wavevector.", "The remaining notes are on the crystal's structure and ground state.", "Started from a learned potential's guess instead, DFT relaxes the crystal into another form, with space group P-1 and 13.82 Å³ per atom, which is 9 meV per atom lower, and which the energy above the hull doesn't count.", "Without a U, the gap in r²SCAN of a compound with moments on an open d shell can be several times too narrow."]}, "run_times": {"this_property": ["r²SCAN single point with band energies, 6 runs (16 atoms, 192 k-points, spin-polarised): from 15 s (bands at 1 k-point) to 65 s (bands at 320 k-points) on 16 vCPUs (AMD EPYC), summing to 4.2 min.", "BoltzTraP2, band interpolation and Boltzmann transport (16 atoms, 10 bands, 650 irreducible k-points): 10 s on 4 vCPUs (Intel Xeon).", "Together these used 67 vCPU-minutes."]}}